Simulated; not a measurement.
{"material": "amorphous As₂₂Te₇₈", "nominal_atomic_percent": {"As": 22.0, "Te": 78.0}, "how_its_cells_were_made": "A learned potential (a NEP) cooled 6 melts of about 100 atoms (starting temperature 1200 K) at 0.7 K/ps, under 0.3 GPa, and another, PET-MAD, annealed them. VASP, in r²SCAN+rVV10 without spin, then relaxed each glass's atoms and volume at 0 K. The melts were cooled under a load, which was chosen to bring six trial glasses near their measured densities. So fast a quench leaves more disorder than a real glass has, and the composition may really crystallise or unmix.", "cell": "Number 2 of 6. One cell's values scatter about the glass's.", "atoms_in_the_cell": {"As": 22, "Te": 78}, "structure": {"method": "A learned potential's quench, last relaxed in r²SCAN+rVV10 by our DFT code.", "cubic_cell_side_angstrom": 15.133, "positions_angstrom": {"As": [[8.4, 1.34, 8.93], [1.03, 7.54, 3.51], [1.9, 5.88, 1.85], [11.64, 4.57, 10.48], [10.86, 6.12, 5.39], [13.73, 12.34, 6.05], [0.06, 14.54, 12.68], [14.34, 9.17, 11.54], [0.73, 12.16, 12.98], [9.32, 14.09, 8.91], [10.04, 3.75, 5.53], [3.55, 4.62, 3.28], [0.29, 14.11, 6.38], [6.27, 3.58, 6.68], [11.46, 1.88, 8.25], [7.24, 13.76, 11.69], [13.43, 11.08, 8.24], [7.75, 10.64, 9.31], [6.06, 5.58, 12.8], [5.56, 13.65, 3.93], [0.21, 10.94, 4.74], [13.77, 4.89, 11.74]], "Te": [[5.47, 0.89, 2.63], [3.5, 2.68, 7.77], [14.34, 1.08, 5.12], [8.53, 7.11, 6.11], [12.47, 1.61, 10.7], [1.29, 8.45, 13.01], [2.93, 11.16, 7.33], [9.98, 1.14, 2.15], [4.47, 8.44, 0.36], [12.87, 14.52, 14.69], [3.96, 4.83, 14.18], [9.93, 9.13, 14.25], [10.21, 8.93, 2.52], [4.96, 5.5, 10.44], [3.88, 14.98, 7.68], [2.69, 14.59, 11.57], [5.08, 12.01, 1.93], [11.39, 14.57, 7.35], [1.47, 2.95, 9.62], [8.45, 2.58, 0.25], [10.07, 11.56, 10.6], [13.75, 2.75, 7.23], [13.99, 8.76, 7.16], [4.26, 11.79, 13.16], [10.0, 1.76, 13.17], [8.72, 13.49, 0.79], [3.38, 10.28, 3.25], [7.36, 4.38, 8.97], [12.17, 6.65, 8.75], [10.13, 14.15, 13.15], [7.6, 10.49, 14.0], [2.86, 2.31, 11.87], [6.58, 7.55, 1.86], [14.37, 14.8, 2.0], [3.06, 6.32, 6.84], [1.94, 12.94, 4.66], [12.27, 9.21, 4.93], [4.68, 6.72, 4.45], [14.56, 11.2, 2.21], [10.45, 6.19, 2.74], [13.25, 6.68, 13.65], [10.67, 9.01, 11.5], [14.8, 6.41, 9.83], [5.81, 8.41, 12.95], [2.77, 1.2, 2.78], [5.42, 4.18, 1.4], [4.96, 10.2, 5.65], [7.67, 4.39, 4.55], [12.03, 14.06, 3.5], [1.47, 14.48, 8.97], [6.64, 1.06, 10.86], [8.12, 13.3, 3.69], [9.71, 5.42, 12.04], [7.85, 8.12, 10.46], [2.13, 6.09, 11.75], [5.65, 12.07, 10.37], [7.86, 12.74, 7.21], [12.71, 2.21, 14.3], [14.42, 6.07, 4.84], [7.61, 9.99, 2.95], [14.55, 8.45, 1.66], [3.4, 9.25, 9.4], [1.92, 0.64, 0.21], [11.1, 5.14, 14.44], [13.6, 14.08, 10.62], [13.63, 10.93, 13.53], [0.71, 3.19, 14.67], [11.1, 12.23, 1.65], [5.66, 14.09, 13.83], [10.25, 11.18, 6.01], [7.17, 1.09, 6.64], [15.03, 4.2, 2.0], [9.72, 9.06, 7.71], [0.38, 11.01, 9.92], [11.49, 3.12, 3.41], [5.84, 8.48, 8.26], [2.22, 12.32, 0.04], [1.35, 4.42, 5.85]]}}, "density": {"method": "The volume that VASP's r²SCAN+rVV10 gave after the learned potential's quench.", "known_error": "It was about 4% under the measured density in 32 chalcogenide glasses and films.", "g_per_cm3": 5.56}, "thermal_conductivity": {"method": "Calculated by the harmonic theory of Allen and Feldman, in r²SCAN+rVV10 without spin, by our plane-wave PAW DFT code. That relaxed the cell's atoms again at its volume, to 0.003 eV/Å, and found its force constants by perturbation theory, at 300 eV and Γ. They were interpolated to 4×4×4 wavevectors. The long-ranged forces of the Born charges are left out in this cell, where the filled and empty levels at that k-point, which may be a defect's, lie within 0.5 eV, and the levels there are smeared by 0.05 eV. A mode's diffusivity sums its couplings to the others by the heat flux, and we gave that sum's delta function a Gaussian's standard deviation of 0.26 meV, which is four spacings of the lower half of the modes. The modes have Bose–Einstein statistics, and the structure is frozen at every temperature. Anharmonicity, the long free paths of sound waves, any electrons' heat and a film's interfaces are left out.", "known_error": "It usually reads low, and it failed its check on changes. For about 35 chalcogenide glasses and films at room temperature, it gave a median of about 0.75 of the measured value, and 0.6 to 1.15 for eight in ten. Most bulk selenides read about 0.7, as did Ge₂Sb₂Te₅, the best-measured film, while one laboratory's films and two Te-rich glasses mostly read high. It followed the changes among bulk Ge–Ga–Se glasses, but among like tellurides it did worse than assuming none. Other temperatures are unchecked, and many such glasses soften or crystallise below 600 K.", "cautions": ["Some of these results are doubtful; see the notes after them."], "at_300_k_w_per_m_k": 0.129, "along_x_y_and_z_at_300_k_w_per_m_k": [0.125, 0.136, 0.124], "by_temperature_w_per_m_k": {"100 K": 0.123, "150 K": 0.126, "200 K": 0.128, "250 K": 0.128, "300 K": 0.129, "400 K": 0.129, "500 K": 0.129, "600 K": 0.129}, "notes_on_the_results": {"cautions": ["In this cell, some interpolated modes away from Γ are imaginary, and are left out.", "In this cell, halving or doubling the Gaussian changes the value at 300 K by 18%.", "In this cell, halving or doubling the Gaussian changes the value at 100 K by 20%."]}}, "run_times": ["r²SCAN+rVV10 relaxation, perturbation theory and Allen–Feldman sums in our DFT code (100 atoms): 3,551 s on 16 vCPUs (AMD EPYC)."]}